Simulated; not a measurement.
{"material": "amorphous SiO₂/largely crystalline HfO₂ with an oxide layer of 75% La and 25% Ac", "family": "dipole layers between amorphous silica and largely crystalline hafnia", "design": {"dopant": "Ac", "codopant": "La", "share": 75}, "added_cations_1e14_per_cm2": {"Ac": 1.81, "La": 5.44}, "method": "Learned potentials made this structure. NEP89 quenched the two films, and PET-MAD relaxed them, and then, with every mass set to 25 u, melted the middle of the stack at 5000 K, held it at 3200 K for 4.5 ps, cooled it to 1400 K in 9 ps and then to 100 K, and relaxed it. r²SCAN at 500 eV (PAW, Γ point, dipole correction) then relaxed it for up to 12 steps, towards 0.12 eV/Å. Atoms tagged 0 stayed where the potentials put them, and those tagged 2 moved as one body. The undoped stacks' and crystalline oxides' values were calculated beforehand in the DFT code, with the same PAW files. A threshold shift is the vacuum step of a blank, which is the same stack with a layer of HfO₂, less this stack's.", "check_against_measurements": "This method missed its check: for six elements, differences between mean shifts were 0.32 V off, where 0.25 was allowed and predicting no change gives 0.44. That supports a large change's direction, and not its size. The other quantities are unchecked. No measured shift was compared for Ac.", "limits": "There is no silicon channel, gate metal or fixed charge, and the layer was put at the interface by hand. The potentials have no explicit long-range electrostatics. PET-MAD's energies favour large dipoles more than r²SCAN's do, so it probably exaggerates differences between layers. The slab's free faces can set its gap. The melt's height is fixed by an assumed volume for each oxide, which the added thickness mostly repeats.", "note": "This is one small glass. Its step scatters from glass to glass by 0.6 to 1.2 V, depending on the layer, so only the mean of many is a prediction. A state's shares are as the DFT code divides it among the atoms, and another division would give other shares.", "zero_of_the_shifts": "The blank only adds HfO₂ to HfO₂, which should shift nothing, yet its vacuum step lies 0.26 ± 0.05 V from that of the stack with no layer, for an unknown cause. So the zero of these shifts is unsure by about that much, and those from the blank were mostly more negative than the measured ones.", "threshold_shift_of_all_cells_V": {"mean": -0.598, "standard_error": 0.068, "cells": 128, "mean_from_the_stack_with_no_layer": -0.333}, "r2SCAN": {"vacuum_step_hafnia_less_silica_eV": -0.81, "slab_gap_eV": 4.334, "highest_filled_state_shares": {"Si": 0.0, "O": 0.92, "Hf": 0.02, "La": 0.04, "Ac": 0.01}, "lowest_empty_state_shares": {"Si": 0.0, "O": 0.39, "Hf": 0.61, "La": 0.0, "Ac": 0.0}, "threshold_shift_V": 0.189, "largest_force_left_eV_per_angstrom": 0.113, "dopants": {"Ac": {"effective_coordination_number": 5.91, "oxygen_bond_angstrom": 2.552, "share_of_its_oxygens_on_Si": 0.58, "share_of_its_oxygens_on_Hf": 0.5}, "La": {"effective_coordination_number": 5.66, "oxygen_bond_angstrom": 2.464, "share_of_its_oxygens_on_Si": 0.42, "share_of_its_oxygens_on_Hf": 0.54}}, "Si_O_Si_bridges": 42, "oxygens_on_one_Si": 12, "O_O_bonds": 0}, "structure_from_the_learned_potentials": {"cell_angstrom": [10.5, 10.5, 30.0], "elements": "Si O O Si Si O O O O Si O O O Si O Si O Si O O O O Si O Si Si Si Si O O Si O O O Si Si Si Si O O O O Si O O O Si O O O O O O O O Si O O O O O O O O O Si O Si O Si O Si O O O Hf O O Hf O Hf Hf Hf O O Hf Hf O Hf O O O Hf O Hf O O O O O Hf Hf O O Hf O Hf O O O O O O Hf Hf O O Hf O O O O O Hf O Hf O O O Hf O Hf O O O Hf Hf O O Hf O O O O La La Ac O O La O Ac O O O O La La O O O La O O", "tags": "01111010111010101101110001110011001101001000010100111111110111100010000121221121212121122221121111212221221111211112212212112222221221121211212111111111111111111111", "positions_angstrom": [[6.169, 8.598, 8.638], [0.262, 0.34, 11.844], [9.767, 3.109, 9.926], [9.51, 10.1, 11.093], [6.413, 6.637, 10.917], [3.147, 6.063, 6.879], [2.876, 5.202, 10.844], [7.966, 6.501, 6.136], [5.636, 7.803, 10.013], [1.584, 4.721, 16.055], [6.039, 9.096, 13.391], [3.481, 0.656, 8.299], [1.699, 5.437, 17.544], [1.668, 5.991, 7.569], [5.363, 1.386, 12.934], [1.436, 3.488, 6.27], [2.88, 1.208, 11.538], [1.807, 0.292, 12.298], [7.749, 8.847, 8.83], [1.865, 0.587, 13.9], [5.214, 1.106, 10.326], [1.485, 7.061, 11.882], [9.06, 3.06, 6.616], [9.16, 4.525, 7.26], [2.323, 1.757, 8.487], [10.352, 3.843, 11.253], [5.293, 7.637, 13.624], [1.581, 6.126, 10.566], [2.502, 4.258, 5.257], [5.231, 5.897, 5.479], [8.752, 7.813, 9.584], [7.985, 7.09, 10.814], [0.892, 1.212, 9.008], [1.892, 6.64, 9.049], [4.45, 1.59, 11.668], [1.452, 9.929, 15.045], [6.396, 6.218, 6.623], [2.219, 8.081, 12.865], [6.425, 4.864, 7.56], [9.197, 1.808, 7.649], [1.864, 6.053, 15.156], [5.918, 7.503, 7.479], [6.14, 3.351, 6.983], [2.119, 2.193, 6.934], [5.834, 2.175, 8.053], [2.856, 2.946, 9.442], [3.899, 4.96, 5.906], [3.684, 7.694, 13.371], [10.445, 3.09, 5.675], [4.702, 3.563, 6.234], [1.167, 8.538, 14.063], [1.354, 3.272, 11.648], [0.168, 5.339, 10.681], [9.297, 3.649, 12.457], [6.36, 5.064, 10.653], [2.796, 3.606, 10.92], [4.218, 3.234, 11.647], [8.986, 0.672, 10.006], [7.493, 2.953, 6.101], [8.281, 8.049, 14.198], [5.942, 6.661, 12.511], [9.911, 8.728, 10.302], [2.441, 9.37, 11.938], [9.209, 6.753, 8.467], [0.376, 6.528, 6.649], [5.028, 0.92, 8.717], [2.642, 3.518, 15.997], [9.854, 1.72, 9.132], [5.696, 10.062, 8.217], [9.309, 6.097, 7.019], [1.32, 4.409, 7.63], [7.697, 9.414, 13.615], [7.442, 10.194, 22.925], [9.2, 8.418, 21.004], [2.188, 2.458, 24.691], [5.692, 3.83, 23.216], [7.499, 6.043, 19.224], [0.159, 0.552, 19.628], [3.944, 6.413, 24.318], [0.067, 4.228, 15.768], [2.192, 3.828, 23.218], [3.384, 2.384, 17.474], [9.191, 9.08, 23.218], [7.137, 3.382, 14.483], [5.695, 5.268, 24.742], [5.623, 5.006, 19.319], [0.564, 7.684, 20.56], [7.44, 7.668, 22.734], [0.444, 6.415, 24.318], [0.439, 7.667, 22.734], [9.192, 7.709, 24.691], [5.694, 1.075, 20.88], [2.237, 10.253, 19.227], [5.694, 0.018, 24.741], [6.782, 3.702, 16.451], [3.789, 3.604, 19.059], [8.113, 5.31, 16.379], [9.169, 3.118, 20.835], [2.189, 7.708, 24.693], [3.867, 8.881, 19.001], [2.191, 9.079, 23.22], [7.444, 6.415, 24.317], [3.937, 7.667, 22.735], [7.588, 0.77, 19.205], [0.442, 1.165, 24.316], [0.442, 10.192, 22.928], [0.572, 2.222, 20.594], [5.594, 6.386, 20.836], [2.053, 0.951, 17.593], [2.358, 1.108, 20.751], [0.438, 2.416, 22.732], [4.208, 0.998, 18.9], [3.811, 6.179, 19.046], [2.048, 4.998, 19.559], [7.336, 7.547, 20.596], [9.192, 0.018, 24.742], [3.935, 2.416, 22.732], [5.837, 10.147, 19.203], [0.444, 4.944, 22.928], [2.193, 0.017, 24.742], [2.209, 3.628, 21.129], [5.689, 2.46, 24.687], [2.227, 6.442, 20.961], [3.906, 7.579, 20.611], [2.195, 5.267, 24.743], [3.942, 1.166, 24.316], [9.189, 2.46, 24.687], [3.942, 4.943, 22.928], [5.69, 7.709, 24.69], [9.192, 3.83, 23.216], [0.841, 3.348, 18.971], [7.443, 1.166, 24.314], [3.941, 10.192, 22.928], [2.214, 8.95, 21.083], [5.567, 5.248, 17.262], [5.691, 9.08, 23.217], [4.041, 2.213, 20.658], [7.437, 2.419, 22.731], [5.664, 3.651, 21.01], [7.293, 2.306, 20.451], [9.193, 5.268, 24.742], [0.122, 5.915, 19.721], [7.443, 4.945, 22.926], [0.099, 10.44, 15.728], [9.434, 9.974, 17.995], [6.835, 3.564, 12.251], [5.206, 0.284, 15.219], [5.8, 9.66, 17.169], [7.343, 8.678, 18.96], [9.35, 4.506, 18.321], [5.714, 8.897, 20.981], [3.396, 7.277, 16.798], [2.814, 9.498, 15.801], [5.148, 2.307, 16.502], [8.441, 2.527, 16.755], [5.371, 7.291, 15.184], [9.887, 6.676, 15.078], [9.399, 2.166, 14.854], [7.69, 0.208, 14.592], [0.946, 8.676, 18.79], [9.3, 7.841, 16.878], [7.062, 7.35, 16.978], [6.978, 3.486, 18.772], [8.36, 9.849, 12.186]]}, "structure_after_r2SCAN": {"cell_angstrom": [10.5, 10.5, 30.0], "elements": "Si O O Si Si O O O O Si O O O Si O Si O Si O O O O Si O Si Si Si Si O O Si O O O Si Si Si Si O O O O Si O O O Si O O O O O O O O Si O O O O O O O O O Si O Si O Si O Si O O O Hf O O Hf O Hf Hf Hf O O Hf Hf O Hf O O O Hf O Hf O O O O O Hf Hf O O Hf O Hf O O O O O O Hf Hf O O Hf O O O O O Hf O Hf O O O Hf O Hf O O O Hf Hf O O Hf O O O O La La Ac O O La O Ac O O O O La La O O O La O O", "tags": "01111010111010101101110001110011001101001000010100111111110111100010000121221121212121122221121111212221221111211112212212112222221221121211212111111111111111111111", "positions_angstrom": [[6.169, 8.598, 8.638], [0.462, 0.286, 11.682], [9.82, 3.135, 9.897], [9.667, 10.063, 11.019], [6.527, 6.654, 10.906], [3.147, 6.063, 6.879], [2.92, 5.225, 10.822], [7.966, 6.501, 6.136], [5.69, 7.802, 10.03], [2.125, 4.744, 15.876], [6.289, 9.126, 13.36], [3.481, 0.656, 8.299], [2.487, 5.347, 17.386], [1.668, 5.991, 7.569], [5.561, 1.546, 12.857], [1.436, 3.488, 6.27], [3.013, 1.285, 11.5], [1.972, 0.314, 12.222], [7.749, 8.847, 8.83], [1.915, 0.691, 13.801], [5.286, 1.098, 10.3], [1.625, 7.15, 11.868], [9.06, 3.06, 6.616], [9.16, 4.525, 7.26], [2.323, 1.757, 8.487], [10.424, 3.855, 11.226], [5.531, 7.674, 13.61], [1.636, 6.167, 10.585], [2.502, 4.258, 5.257], [5.231, 5.897, 5.479], [8.797, 7.847, 9.552], [8.086, 7.141, 10.814], [0.892, 1.212, 9.008], [1.892, 6.64, 9.049], [4.586, 1.677, 11.626], [1.766, 10.006, 14.97], [6.396, 6.218, 6.623], [2.477, 8.116, 12.83], [6.425, 4.864, 7.56], [9.197, 1.808, 7.649], [2.284, 6.112, 15.012], [5.918, 7.503, 7.479], [6.14, 3.351, 6.983], [2.119, 2.193, 6.934], [5.834, 2.175, 8.053], [2.884, 2.972, 9.392], [3.899, 4.96, 5.906], [3.943, 7.669, 13.26], [10.445, 3.09, 5.675], [4.702, 3.563, 6.234], [1.439, 8.6, 14.032], [1.423, 3.275, 11.602], [0.223, 5.388, 10.748], [9.408, 3.661, 12.455], [6.465, 5.098, 10.596], [2.862, 3.628, 10.875], [4.316, 3.304, 11.556], [9.022, 0.672, 10.033], [7.493, 2.953, 6.101], [8.481, 8.077, 14.349], [6.183, 6.635, 12.54], [10.031, 8.741, 10.138], [2.722, 9.429, 11.937], [9.209, 6.753, 8.467], [0.376, 6.528, 6.649], [5.028, 0.92, 8.717], [3.079, 3.458, 15.702], [9.854, 1.72, 9.132], [5.696, 10.062, 8.217], [9.309, 6.097, 7.019], [1.32, 4.409, 7.63], [7.949, 9.396, 13.614], [8.117, 10.322, 22.796], [9.876, 8.513, 20.792], [2.863, 2.586, 24.561], [6.367, 3.957, 23.086], [8.174, 6.096, 19.16], [0.851, 0.604, 19.531], [4.619, 6.541, 24.189], [0.556, 4.323, 15.76], [2.867, 3.956, 23.088], [3.75, 2.61, 17.416], [9.866, 9.208, 23.089], [7.422, 3.28, 14.511], [6.369, 5.396, 24.612], [6.258, 5.122, 19.251], [1.256, 7.754, 20.434], [8.115, 7.796, 22.604], [1.119, 6.543, 24.189], [1.114, 7.795, 22.604], [9.866, 7.837, 24.562], [6.351, 1.192, 20.731], [2.905, 10.39, 19.14], [6.368, 0.146, 24.611], [7.255, 3.757, 16.466], [4.456, 3.748, 18.998], [8.584, 5.34, 16.172], [9.845, 3.21, 20.662], [2.864, 7.836, 24.564], [4.532, 9.014, 18.903], [2.866, 9.207, 23.09], [8.118, 6.542, 24.188], [4.611, 7.795, 22.605], [8.259, 0.835, 19.104], [1.117, 1.293, 24.186], [1.117, 10.32, 22.798], [1.229, 2.314, 20.456], [6.246, 6.514, 20.739], [2.68, 0.982, 17.449], [3.007, 1.228, 20.684], [1.113, 2.544, 22.602], [4.763, 1.127, 18.814], [4.43, 6.322, 18.966], [2.732, 5.099, 19.466], [7.989, 7.651, 20.451], [9.867, 0.146, 24.612], [4.61, 2.544, 22.603], [6.443, 10.267, 19.047], [1.118, 5.072, 22.799], [2.867, 0.145, 24.613], [2.841, 3.745, 21.015], [6.364, 2.587, 24.557], [2.889, 6.541, 20.894], [4.567, 7.708, 20.503], [2.87, 5.394, 24.614], [4.617, 1.293, 24.187], [9.864, 2.587, 24.558], [4.617, 5.071, 22.798], [6.364, 7.837, 24.56], [9.867, 3.958, 23.086], [1.608, 3.362, 18.792], [8.118, 1.294, 24.185], [4.616, 10.32, 22.799], [2.868, 9.061, 20.964], [6.172, 5.378, 17.226], [6.366, 9.208, 23.088], [4.701, 2.33, 20.533], [8.112, 2.547, 22.602], [6.338, 3.761, 20.917], [7.958, 2.395, 20.315], [9.868, 5.396, 24.612], [0.833, 6.0, 19.539], [8.118, 5.073, 22.796], [0.466, 10.452, 15.79], [10.043, 9.892, 18.005], [6.919, 3.727, 12.366], [5.566, 0.502, 15.18], [6.386, 9.828, 17.036], [7.907, 8.734, 18.789], [9.99, 4.632, 18.118], [6.376, 9.02, 20.864], [3.727, 7.475, 16.776], [3.218, 9.634, 15.552], [5.552, 2.499, 16.54], [8.962, 2.612, 16.679], [5.635, 7.33, 15.164], [10.31, 6.622, 14.9], [9.721, 2.14, 14.755], [8.029, 0.27, 14.455], [1.707, 8.693, 18.639], [9.946, 7.679, 16.801], [7.561, 7.414, 16.772], [7.579, 3.564, 18.668], [8.635, 9.667, 12.165]]}, "run_times": ["melt and quench of 2 cells with the learned potential PET-MAD, 64 runs (164 atoms): 1,995 to 6,386 s each on 4 vCPUs (AMD EPYC, Intel Xeon).", "r²SCAN relaxation, 128 runs (164 atoms): 280 to 3,078 s each on 16 vCPUs (AMD EPYC, Intel Xeon).", "HSE06 single point, 4 runs (164 atoms): 790 to 1,304 s each on 16 vCPUs (AMD EPYC, Intel Xeon)."]}